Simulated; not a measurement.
{"formula": "Ba5Nd8Mn4O21", "space_group": "I4/m", "property": "electric field gradients and quadrupole couplings", "method": {"name": "r²SCAN+U (U = 1.7 eV on Mn)", "program": "our DFT code", "known_error": "In our tests on 74 crystals, none a known magnet or with a U, 83 quadrupole couplings lay typically 10% from the measured ones, but small ones can be far off, and in four salts with nearly degenerate d orbitals Fe's Mössbauer splittings were mostly 1.6 to 3 times too large."}, "notes": ["The gradients are for atoms at rest. Vzz is the tensor's principal value of largest size. A coupling is the size of eQVzz/h, for the isotope's tabulated quadrupole moment Q (Stone, IAEA, INDC(NDS)-0833, 2021). A site's number counts its element's sites in the structure's order.", "The gradients are those of the magnetic state, whose order, uneven filling of the orbitals or slight distortion can give a site a gradient or an asymmetry that the structure's symmetry forbids. Where it makes a site's atoms differ, the largest is given. An NQR line leaves out the hyperfine field of that order, which would split it.", "Any hyperfine field from the 4f moments of Nd is left out.", "The remaining notes are on the crystal's structure and ground state.", "Nd is calculated as trivalent, with its 4f electrons held in the core, so their moment and levels are left out. Its PAW file is pslibrary's, regenerated with an added f projector that was set by agreement with VASP.", "In our tests on oxides of divalent Mn or Ni, the gap in r²SCAN with a U was mostly too narrow, by up to 1.8 eV.", "r²SCAN+U can choose the wrong magnetic order, or give one to a crystal that really has none."], "caution": "Some of these results are doubtful; see the notes after them.", "structure": {"cell": {"a": 14.272, "c": 5.908}, "sites": [["Ba", "2a", 0, 0, 0], ["Ba", "8h", 0.1357, 0.469, 0], ["Nd", "8h", 0.1681, 0.7531, 0], ["Nd", "8h", 0.3562, 0.5887, 0], ["Mn", "8h", 0.0405, 0.253, 0], ["O", "2b", 0, 0, 0.5], ["O", "8h", 0.0316, 0.6229, 0], ["O", "16i", 0.0458, 0.8207, 0.2469], ["O", "16i", 0.1469, 0.2608, 0.2448]], "relaxed_in": "r²SCAN+U (U = 1.7 eV on Mn)", "starting_structure": "a measured one from the Crystallography Open Database"}, "values": {"sites": {"Ba1": {"Vzz_1e21_V_per_m2": -5.83, "asymmetry": 0.0, "isotope": "137Ba", "quadrupole_coupling_size_MHz": 33.3, "highest_NQR_line_MHz": 16.6}, "Ba2": {"Vzz_1e21_V_per_m2": -4.4, "asymmetry": 0.99, "isotope": "137Ba", "quadrupole_coupling_size_MHz": 25.1, "highest_NQR_line_MHz": 14.5}, "Nd1": {"Vzz_1e21_V_per_m2": null}, "Nd2": {"Vzz_1e21_V_per_m2": null}, "Mn": {"Vzz_1e21_V_per_m2": 3.69, "asymmetry": 0.11, "Vzz_axis": "at right angles to c", "isotope": "55Mn", "quadrupole_coupling_size_MHz": 29.4, "highest_NQR_line_MHz": 8.81}, "O1": {"Vzz_1e21_V_per_m2": 0.45, "asymmetry": 0.0, "isotope": "17O", "quadrupole_coupling_size_MHz": 0.276, "highest_NQR_line_MHz": 0.083}, "O2": {"Vzz_1e21_V_per_m2": 1.08, "asymmetry": 0.5, "isotope": "17O", "quadrupole_coupling_size_MHz": 0.667, "highest_NQR_line_MHz": 0.192}, "O3": {"Vzz_1e21_V_per_m2": -1.6, "asymmetry": 0.21, "isotope": "17O", "quadrupole_coupling_size_MHz": 0.992, "highest_NQR_line_MHz": 0.295}, "O4": {"Vzz_1e21_V_per_m2": -1.28, "asymmetry": 0.51, "isotope": "17O", "quadrupole_coupling_size_MHz": 0.795, "highest_NQR_line_MHz": 0.228}}}, "ground_state": {"method": "r²SCAN+U", "program": "our DFT code", "energy_above_hull_meV_per_atom": 0, "magnetic_order_without_4f_moments": "antiferromagnetic"}, "notes_on_the_results": {"notes": ["In 10²¹ V/m², Vzz comes out as +8.3 (asymmetry 0.12) at Nd1 and +7.26 (asymmetry 0.66) at Nd2. That isn't given as a value, since the 4f electrons are frozen as a round shell, which leaves out their own gradient.", "Among the atoms of Mn, Vzz lies along 2 different directions.", "By Löwdin's projections, Mn's d orbitals hold 5.27 electrons, and dxy + dx²−y² − (dxz + dyz)/2 − dz² is +0.05, with z along the axis of Vzz. These counts move charge from anions to cations, so they compare only between sites with like neighbours, and to about 0.03 electron. A positive imbalance makes Vzz more positive, but uneven p orbitals, which aren't counted, often outweigh it.", "Where the asymmetry is near 1, Vzz's sign and axis say little.", "The remaining notes are on the crystal's structure and ground state.", "The lowest calculated mixture of competing phases rests on the fitted energy of Mn, with which that metal's compounds are usually off by 0.1 eV for each of its atoms, and seldom by over 0.3. Alloys and other metal-rich compounds of Mn are left out in r²SCAN+U, and one of them might lower the mixture."]}, "run_times": {"this_property": ["Our DFT code, r²SCAN+U single point with electric field gradients (76 atoms, 48 k-points, spin-polarised): 2.2 min on 32 vCPUs (AMD EPYC).", "Our DFT code, r²SCAN+U single point (76 atoms, 48 k-points, spin-polarised): 3.8 min on 32 vCPUs (AMD EPYC).", "Together these used 3.2 vCPU-hours."]}}